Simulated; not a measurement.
{"formula": "CuPd2Se2", "space_group": "Ibam", "property": "plasma frequency and Fermi velocity", "method": {"name": "r²SCAN", "program": "The DFT code and BoltzTraP2 26.3.1", "known_error": "In our tests on 28 metals, its plasma frequencies missed the measured ones by 13% in the median and were mostly too high, most of all in the magnets Fe and FeSn, at 1.7 and 2.6 times the measured."}, "notes": ["BoltzTraP2 interpolated the bands from 560 irreducible k-points. The sums over the Fermi surface are at 300 K, without spin–orbit coupling. The plasma frequency is Drude's, unscreened. All electrons are taken to have one mean free path λ, which isn't calculated. Correlations that make electrons heavier are left out."], "structure": {"cell": {"a": 6.232, "b": 10.969, "c": 4.904}, "sites": [["Cu", "4a", 0, 0, 0.25], ["Pd", "8j", 0.1298, 0.388, 0], ["Se", "8j", 0.2312, 0.147, 0]], "relaxed_in": "r²SCAN", "starting_structure": "a calculated one from the Alexandria database"}, "values": {"plasma_frequency_eV": 3.24, "rms_fermi_velocity_1e5_m_per_s": 2.81, "resistivity_times_mean_free_path_1e-16_ohm_m2": 15.9, "lowest_plasma_frequency_eV": 2.29, "highest_plasma_frequency_eV": 3.87, "resistivity_times_mean_free_path_along_best_axis_1e-16_ohm_m2": 13.9, "resistivity_times_mean_free_path_along_worst_axis_1e-16_ohm_m2": 22.0}, "ground_state": {"method": "r²SCAN", "program": "dft", "energy_above_hull_meV_per_atom": 120, "magnetic_order": "none"}, "notes_on_the_results": {"notes": ["The plasma frequency is 3.87 eV along b, 3.34 along c and 2.29 along a, with a root mean square of 3.24. On their own k-mesh, these sums have 0.85 states per eV and atom at the Fermi level.", "The resistivity times λ is 13.9 × 10⁻¹⁶ Ω m² along c, 13.9 along b and 22.0 along a, with a harmonic mean of 15.9."]}, "run_times": {"this_property": ["r²SCAN single point with band energies, 5 runs (10 atoms, 256 k-points): from 11 s (bands at 202 k-points) to 25 s (bands at 320 k-points) on 16 vCPUs, summing to 86 s.", "BoltzTraP2, band interpolation and Boltzmann transport, 3 runs (10 atoms): from 3 s (6 bands, 102 irreducible k-points) to 4 s (5 bands, 560 irreducible k-points) on 4 vCPUs (Intel Xeon), summing to 11 s.", "Together these used 24 vCPU-minutes."]}}